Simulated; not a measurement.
{"formula": "La2Co2Ga", "space_group": "P4/mbm", "property": "relaxed structure and formation energy", "method": {"name": "r²SCAN", "program": "dft", "known_error": "On magnetic metals in our tests, it missed measured formation enthalpies by 0.08 eV per atom and volumes by 2% on average. Its competing phases and elements may have used any of our builds. Put on one zero, their energies agreed within 0.13 meV per atom in nine of ten, but about one magnetic run in fifty ended in another state."}, "notes": ["A learned potential took the relaxation's first steps, and DFT finished it. No distortion of lower symmetry was looked for, except any that an order of spins or orbitals brings, so the crystal may be unstable against one.", "The hull is built from a list of measured and predicted phases of these elements, in the same method. Most of those were relaxed by a learned potential and then loosely by DFT, which in a few left the potential's cell as it was.", "In our tests the cohesive energies of 22 transition metals missed by 0.4 eV per atom on average, and a compound carries its elements' errors in proportion.", "The states at the Fermi level are averaged over about 0.1 eV.", "The formation energy is relative to double hcp La, ferromagnetic fcc Co (lower in r²SCAN than its usual form) and α-Ga.", "r²SCAN puts the magnetic metals Cr, Fe and Co too low in energy beside many of their compounds, so one that has been made can seem unstable, most of all where that element is among its competing phases. In our tests, the formation energies of CoSb, Co₂P, Zr₂Co, HfCo₂, FeGe, FeSi and Cr₃Si lay about 0.1 to 0.2 eV per atom above measured ones, but those of Pt's alloys with Cr or Fe (CrPt₃, FePt, FePt₃ and Fe₃Pt) lay about as far below.", "r²SCAN can give a metal moments that are too large, or that the real one lacks, and can choose the wrong order."], "structure": {"cell": {"a": 7.116, "c": 4.231}, "sites": [["La", "4g", 0.1835, 0.6835, 0], ["Co", "4h", 0.3902, 0.8902, 0.5], ["Ga", "2b", 0, 0, 0.5]], "relaxed_in": "r²SCAN", "before_relaxation": {"source": "a calculated one from the Alexandria database", "space_group": "P4/mbm", "cell": {"a": 7.135, "c": 4.075}, "sites": [["La", "4g", 0.1867, 0.6867, 0], ["Co", "4h", 0.3865, 0.8865, 0.5], ["Ga", "2b", 0, 0, 0.5]]}}, "values": {"formation_energy_eV_per_atom": -0.12, "energy_above_hull_meV_per_atom": 187, "cohesive_energy_eV_per_atom": 4.15, "band_gap_eV": 0.0, "states_at_fermi_level_per_eV_per_atom": 0.98, "unenhanced_sommerfeld_coefficient_mJ_per_K2_per_mol_of_atoms": 2.3, "density_g_per_cm3": 7.22, "volume_Å3_per_atom": 21.42, "magnetic_order": "antiferromagnetic", "kind_of_order_is_decided_in_this_method": true, "net_moment_μB_per_formula_unit": 0.0, "dimensions_of_bonding": 3, "is_polar": false, "nearest_neighbours_Å": {"Co–Co": 2.21, "Co–Ga": 2.88, "La–Co": 2.97}, "neighbours": {"La": "6 Co (2 at 2.97 and 4 at 3.02 Å), 4 Ga at 3.35 Å and 5 La (4 at 3.68 and 1 at 3.69 Å)", "Co": "1 Co at 2.21 Å, 2 Ga at 2.88 Å and 6 La (2 at 2.97 and 4 at 3.02 Å)", "Ga": "4 Co at 2.88 Å and 8 La at 3.35 Å [distorted cuboctahedron]"}, "lowest_mixture_of_other_formulas": [{"formula": "La5Ga3", "space_group": "P4/ncc", "share_of_atoms": 0.533, "formation_energy_eV_per_atom": -0.557, "structure_is_from": "the Materials Project"}, {"formula": "LaCo13", "space_group": "Fm-3c", "share_of_atoms": 0.28, "formation_energy_eV_per_atom": -0.012, "structure_is_from": "the Materials Project"}, {"formula": "LaCo3", "space_group": "R-3m", "share_of_atoms": 0.187, "formation_energy_eV_per_atom": -0.036, "structure_is_from": "Alexandria"}], "energy_above_that_mixture_meV_per_atom": 187}, "notes_on_the_results": {"notes": ["Another structure of this formula, one from Alexandria in space group C2/c, lies 70 meV per atom below the crystal. That structure has a formation energy of −0.190 eV per atom and 20.3 Å³ per atom, and is listed with 10 atoms in its primitive cell. On its own mesh of k-points, that structure's gap is zero in r²SCAN."]}, "run_times": {"relaxation_and_ground_state": ["The learned potential PET-OMat, first guess at the structure, which DFT may not use (10 atoms): 12 s on 4 vCPUs (AMD EPYC).", "r²SCAN single point, 8 runs (10 atoms): from 16 s (48 k-points, spin-polarised) to 2.2 min (216 k-points, spin-polarised, light settings) on 4 vCPUs (Intel Xeon), summing to 7.3 min.", "r²SCAN single point, 8 runs (spin-polarised): from 14 s (20 atoms, 108 k-points, light settings) to 23 s (10 atoms, 400 k-points) on 16 vCPUs (Intel Xeon), summing to 2.6 min.", "r²SCAN relaxation, 2 runs (10 atoms, 180 k-points, spin-polarised): 17 s (5 steps) and 25 s (6 steps) on 16 vCPUs (Intel Xeon).", "r²SCAN single point with band energies (10 atoms, 400 k-points, bands at 198 k-points, spin-polarised): 1.9 min on 16 vCPUs (AMD EPYC).", "Together these used 1.9 vCPU-hours."]}}